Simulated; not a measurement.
{"formula": "NiPd3Au2", "space_group": "Cmmm", "property": "Bader charges", "method": {"name": "r²SCAN, with Bader's analysis of the density", "program": "our DFT code", "known_error": "In our tests on over 100 crystals, our DFT code's and VASP's mean charges of an element differed by 0.01 e in the median, and by about 0.3 e at most, in perchlorates, where our DFT code's match a calculation with all the electrons."}, "notes": ["Sites are numbered by element in the order of the structure's list, and are given only where an element's atoms differ by 0.05 e or more.", "A Bader charge is not an oxidation state: in a salt it's usually smaller, and in an alloy it also counts how the atoms share the space.", "Our own script averages the atoms' charges, and gives any maximum of the density on a bond between two like atoms of a non-metal or metalloid to those atoms.", "Electrons between the atoms, as in an electride, count as an atom's unless the density has a maximum there.", "The values leave out spin–orbit coupling.", "The remaining notes are on the crystal's structure and ground state.", "r²SCAN can give a metal moments that are too large, or that the real one lacks, and can choose the wrong order."], "values": {"mean_charges_e": {"Ni": 0.4, "Pd": -0.05, "Au": -0.13}, "charges_of_unlike_sites_e": {"Au1": -0.23, "Au2": -0.1, "Au3": -0.1}, "mean_basin_volumes_Å3": {"Ni": 11.1, "Pd": 15.2, "Au": 17.2}}, "structure": {"cell": {"a": 3.979, "b": 11.987, "c": 7.637}, "sites": [["Ni", "4i", 0, 0.1674, 0], ["Pd", "4k", 0, 0, 0.2393], ["Pd", "8n", 0, 0.3288, 0.2284], ["Au", "2b", 0.5, 0, 0], ["Au", "2c", 0.5, 0, 0.5], ["Au", "4j", 0, 0.1672, 0.5]], "relaxed_in": "r²SCAN", "starting_structure": "a calculated one from the Alexandria database"}, "ground_state": {"method": "r²SCAN", "program": "our DFT code", "energy_above_hull_meV_per_atom": 45, "magnetic_order": "antiferromagnetic"}, "run_times": {"this_property": ["Our DFT code, r²SCAN single point with Bader charges (24 atoms, 320 k-points, spin-polarised): 2.9 min on 16 vCPUs (Intel Xeon)."]}}